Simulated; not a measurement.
{"formula": "Tl2PtS2", "space_group": "Pbam", "property": "electric field gradients and quadrupole couplings", "method": {"name": "r²SCAN", "program": "dft", "known_error": "In our tests on 74 crystals, 83 quadrupole couplings of various elements lay typically 10% from the measured ones, and within 25% four times in five, though small ones can be far off."}, "notes": ["The gradients are for atoms at rest. Vzz is the tensor's principal value of largest size. A coupling is the size of eQVzz/h, for the isotope's tabulated quadrupole moment Q (Stone, IAEA, INDC(NDS)-0833, 2021).", "Spin–orbit coupling is left out, which can move the gradients at and beside Tl and Pt. In our tests it moved some heavy elements' by next to nothing, and Bi's in Bi₂Se₃ by over half.", "We haven't compared a gradient at Tl with measurement, so the known error doesn't cover it.", "The remaining notes are on the crystal's structure and ground state.", "With spin–orbit coupling a gap in r²SCAN is usually too narrow, so it needn't be nearer the real one than the gap without."], "caution": "The crystal's structure or ground state is in some doubt; see the notes after the results.", "values": {"sites": {"Tl": {"Vzz_1e21_V_per_m2": -14.5, "asymmetry": 0.06}, "Pt": {"Vzz_1e21_V_per_m2": null}, "S": {"Vzz_1e21_V_per_m2": -8.88, "asymmetry": 0.43, "Vzz_axis": "at 90° to its shortest bond (to Pt)", "isotope": "33S", "quadrupole_coupling_size_MHz": 14.9, "highest_NQR_line_MHz": 7.68}}}, "structure": {"cell": {"a": 6.107, "b": 11.181, "c": 3.562}, "sites": [["Tl", "4g", 0.0982, 0.344, 0], ["Pt", "2a", 0, 0, 0], ["S", "4h", 0.1652, 0.1062, 0.5]], "relaxed_in": "r²SCAN", "starting_structure": "a calculated one from the Alexandria database"}, "ground_state": {"method": "r²SCAN", "program": "dft", "energy_above_hull_meV_per_atom": 29, "magnetic_order": "none"}, "notes_on_the_results": {"notes": ["In 10²¹ V/m², Vzz comes out as +12.3 (asymmetry 0.64) at Pt. That isn't given as a value, since it's what is left of large parts that cancel, on which our codes have disagreed.", "By Löwdin's projections, S's p orbital along the axis of Vzz holds 1.66 electrons, and the two across it 1.44 each on average. These counts move charge from anions to cations, so they compare only between sites with like neighbours, and to about 0.03 electron. In our tests such counts followed large changes of a gradient, but not always those of about 10%.", "The remaining notes are on the crystal's structure and ground state.", "Without spin–orbit coupling, a narrow gap in r²SCAN of a compound of Sb, Te, Hg or Tl can be too wide as well as too narrow."]}, "run_times": {"this_property": ["r²SCAN single point with electric field gradients (10 atoms, 162 k-points): 17 s on 4 vCPUs (Intel Xeon).", "r²SCAN single point (10 atoms, 162 k-points): 30 s on 4 vCPUs (Intel Xeon).", "Together these used 3.1 vCPU-minutes."]}}